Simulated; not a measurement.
{"formula": "LaZnAsO", "space_group": "P4/nmm", "property": "point defect", "of": {"defect": "interstitial H"}, "method": {"name": "HSE06 supercell at one k-point, with the atoms held where r²SCAN left them after a search in PBEsol, and corrected for its size", "program": "VASP 6.6.1, with our DFT code for the band gap and the permittivities, and pydefect 0.10.1 for the correction", "known_error": "Hydrogen's levels were 0.09 eV from measured ones on average in eight semiconductors."}, "notes": ["Charges from +1 to −1 were calculated, in a supercell of 64 atoms whose images lie 11.6 Å apart. There, at one mean-value k-point, away from Γ, VASP relaxed ten defect structures with PBEsol, and then, with r²SCAN, the best at each charge that the defect held. A relaxation stops, often at its first step in the second functional, once it is predicted to gain under 4 meV more in the first or 8 meV in the second, and that gain is counted. One that runs out of steps may have up to 50 meV left. The size correction (after Kumagai and Oba) uses a static permittivity of 20 to 26 by axis.", "Only its likeliest places were calculated, so a lower one may have been missed. Only the nearest neighbours are listed, so longer bonds may be left out."], "values": {"host_band_gap_eV": 1.31, "stable_charges": [1, -1], "transition_levels": [{"charges": "+1/-1", "above_valence_band_eV": 0.82, "below_conduction_band_eV": 0.48}]}, "structure": {"origin_choice": 2, "cell": {"a": 4.09, "c": 9.109}, "sites": [["La", "2c", 0.25, 0.25, 0.3662], ["Zn", "2a", 0.75, 0.25, 0], ["As", "2c", 0.25, 0.25, 0.8314], ["O", "2b", 0.75, 0.25, 0.5]], "relaxed_in": "r²SCAN", "starting_structure": "a calculated one from the Materials Project"}, "ground_state": {"method": "r²SCAN", "program": "our DFT code", "energy_above_hull_meV_per_atom": 0, "magnetic_order": "none"}, "notes_on_the_results": {"notes": ["VASP then ran HSE06 on two of the defect's structures and on the perfect cell, with the atoms held. Those are the states that were stable in r²SCAN or might become so, and the hybrid hasn't tested any other charge. The valence-band top is the perfect cell's highest level, moved by r²SCAN's step from its k-point to the true top, and the gap of 1.3 eV is HSE06's by our DFT code.", "As the Fermi level rises through the gap, the defect's charge goes from +1 to −1. (+1/−1) lies 0.82 eV above the valence-band top and 0.48 eV below the conduction-band bottom. It takes more than one electron at once (negative U), and there the charge 0 lies 0.48 eV higher by a hydrogen-like estimate.", "Counting from the valence-band top, the study from r²SCAN's energies, in the same gap, has (+1/−1) at 0.83 eV.", "At a charge of +1, it has 1 As at 1.55 Å. At a charge of −1, it has 4 Zn at 2.13 to 2.25 Å and 1 La at 2.21 Å.", "The remaining notes are on the crystal's structure and ground state.", "At its size, the gap in r²SCAN is typically 20 to 40% too narrow, by our tests, and can be under half the real one."]}, "run_times": {"this_property": ["Our DFT code, r²SCAN single point (8 atoms, 64 k-points): 7 s on 4 vCPUs (AMD EPYC).", "Our DFT code, HSE06 single point with band energies (8 atoms, 147 k-points, bands at 3 k-points): 74 s on 16 vCPUs (AMD EPYC).", "Our DFT code, r²SCAN single point with band energies (8 atoms, 128 k-points, bands at 4 k-points): 8 s on 4 vCPUs (AMD EPYC).", "Our DFT code, r²SCAN DFPT Γ-point phonons, permittivity and Born charges with their ground state (8 atoms, 144 k-points, 1,152-point k-mesh for the density and further k-points of its own for the field's response): 57 s on 16 vCPUs (AMD EPYC).", "pydefect, finite-size charge corrections, 12 runs: 2 to 3 s each on 4 vCPUs (AMD EPYC), summing to 26 s.", "Its runs, timed or not, include those on the perfect crystal, and the semilocal search for the defect's structures."]}}